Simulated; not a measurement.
{"molecule": "Co(CO)(NO)(N2)", "what": "How carbonyl(dinitrogen)(nitrosyl)cobalt ionises, takes up an electron and breaks into ions, in the gas", "formula": "CCoN3O2", "ligands": {"CO": "carbonyl", "NO": "nitrosyl", "N2": "dinitrogen"}, "about": "Each species is calculated as one molecule in vacuum, in its lowest form found. Molecules are chosen to fill series, and some have never been made.", "series": ["The ions of Co(CO)(NO)L (L neutral), in the gas", "Ions by the loss of CO from Co(CO)(NO)L (L neutral), in the gas", "Ions by the loss of NO from Co(CO)(NO)L (L neutral), in the gas", "Ions by the loss of L from Co(CO)(NO)L (L neutral), in the gas"], "method": {"program": "PySCF 2.15.1, with density fitting. Our own code converges most of its orbitals, by direct minimisation, moves the atoms, and does some of its sums in a faster order.", "structures": "Relaxed in ωB97X-D3(BJ) and def2-TZVP (def2-SVP on C and H past 12 atoms), with core potentials beyond Kr, and with diffuse s and p functions for an anion. Differences of its forces gave the harmonic vibrations. Hirshfeld's charges and spins rest on spherical, spin-restricted Hartree–Fock atoms in their ground configurations, with fractional fillings.", "search": "A neutral's shapes, conformers and spins were searched with the learned potential OrbMol-v2, and then with DFT. Each ion was relaxed in its likely spins, first in def2-SVP, from the neutral's structure, from forms that the potential proposed and, with up to 8 atoms, from stretched and bent ones. It's the lowest form that any start reached, even if its bonds changed. Other isomers weren't searched for, and may lie lower.", "energies": "Differences of single points on those structures, with all electrons and scalar relativity (X2C), in x2c-TZVPPall with diffuse s, p and d functions (on H, x2c-TZVPall with a diffuse s). Each electronic state is the lowest found in ωB97X-D3(BJ), and the other methods start from it. Open shells are unrestricted, and so is a singlet where that was found to lower it. The main method is ωB97M-V, whose VV10 term is added after convergence, and B2GP-PLYP is a double hybrid. Each species has the spin that is lowest in ωB97M-V, unless all three other functionals put another lower. PBE0, and r²SCAN more so, tend to spread a hole or an extra electron too widely, which makes such ions too stable. An anion counts only if it holds its electron, in ωB97M-V and at its own structure, since the energy of one that doesn't depends on the basis.", "CCSD(T)": "On BHandHLYP's determinant of the same state, in x2c-QZVPPall with diffuse s to f functions (on H, x2c-TZVPPall with diffuse s and p). The empty orbitals are cut to the natural ones with fillings over about 10⁻⁴, and MP2 adds the rest. The valence is correlated, with the outer core of groups 1 to 12 and the filled d shell of groups 13 and 14. It isn't extrapolated to a complete basis.", "shared_terms": "Every method's value includes the same spin–orbit shift, from two-component X2C with Boettger's screening, in a split-valence basis, with 30% exact and 70% non-collinear Slater exchange, whose spin part is scaled where a transition metal's spin would otherwise change. In tests that scaling itself lowered a state by up to 0.14 eV (2% of an ionisation energy), and which states had it isn't recorded. The shift can also miss much of a degenerate level's lowering, which matters most in small radicals of heavy metals. Adiabatic values and thresholds are for 0 K, with the same unscaled zero-point energies. Vertical ones have none. An affinity is positive where the anion lies below the neutral.", "neutrals_whose_search_was_refined_in_PBE0-D3(BJ)_in_dft": ["Co(CO)(NO)(N2)", "CO", "NO", "N2"]}, "checks_against_measurements": ["On 24 measured vertical ionisation energies of transition metals' compounds (d⁰ and d¹⁰ halides and oxides, metallocenes and two carbonyls), ωB97M-V is off by a mean of 0.22 eV (2.3%), which passes the limit of 5% that was set beforehand, as do its trends. Its mean signed error is -0.7%, and its largest is 0.64 eV. Its differences between related molecules are 32% off, and 27 of the 30 that are clearly not zero have the right sign. The other methods' mean errors are PBE0-D3(BJ) 3.5% on 24, r²SCAN-D4 4.2% on 24, B2GP-PLYP-D3(BJ) 4.2% on 24, CCSD(T) 1.6% on 16.", "On 23 measured adiabatic ionisation energies of transition metals' compounds (small oxides, carbonyls, Cp compounds and three monofluorides), ωB97M-V is off by a mean of 0.22 eV (2.9%), which passes the limit of 5% that was set beforehand, as do its trends. It had no case like this one, so this counts as unchecked.", "On 36 measured adiabatic electron affinities of transition metals' compounds (mostly oxides and carbonyls, with only two halides), ωB97M-V is off by a mean of 0.20 eV (9.8%), which passes the limit of 12% that was set beforehand, as do its trends. It had no case like this one, so this counts as unchecked.", "On 14 measured vertical detachment energies (two thirds of them of metal halides' closed-shell anions), ωB97M-V is off by a mean of 0.13 eV (2.7%), but that is too few to judge. It gave no value for 1 more. Its mean signed error is -2.0%, and its largest is 0.22 eV. Its differences between related molecules are 17% off, and 5 of the 5 that are clearly not zero have the right sign. The other methods' mean errors are PBE0-D3(BJ) 11.1% on 14, r²SCAN-D4 15.0% on 14, B2GP-PLYP-D3(BJ) 5.4% on 14, CCSD(T) 1.2% on 14.", "On 16 measured thresholds of dissociative ionisation (of halomethanes, three hydrides and three carbonyls), ωB97M-V is off by a mean of 0.25 eV (2.1%), which passes the limit of 3% that was set beforehand, as do its trends. It had no case like this one, so this counts as unchecked.", "Vertical affinities and the other thresholds have no check of their own."], "check_of_the_search": "120 of these molecules, of up to 25 atoms, were drawn at random and calculated again from other starts, with twice the search. Of 63 main-group ones, 59 kept their ionisation energies and adiabatic affinity within 0.05 eV (about 0.5% of an ionisation energy), and in 1 a value changed by over 0.2 eV or only one search found the ion. Of 57 with a transition metal, 54 kept their ionisation energies and adiabatic affinity within 0.05 eV (about 0.5% of an ionisation energy), and in none a value changed by over 0.2 eV or only one search found the ion.", "check_in_a_second_code": "Psi4 1.11 repeated ωB97M-V's single points for 56 small molecules drawn at random, from its own first guess and with no search for the electronic state. Of 99 adiabatic ionisation energies and affinities, 88 agree within 0.02 eV (about 0.2% of an ionisation energy, or 1% of an affinity), and 9 differ by over 0.1 eV. In 8 of those Psi4's total energies are the higher, as they would be if it stopped in a higher state. The median difference is 0.3 meV. ", "doubts": ["Some of these results are doubtful; see the notes after them."], "ionisation": {"vertical_ionisation_energy": {"eV": {"ωB97M-V": 7.46, "PBE0-D3(BJ)": 7.62, "r²SCAN-D4": 7.88, "B2GP-PLYP-D3(BJ)": 8.23, "CCSD(T)": 7.5}, "agreement": "They agree on its sign, and span 0.77 eV (10% of ωB97M-V's).", "of_which_eV": {"spin–orbit": 0.0}}, "adiabatic_ionisation_energy": {"eV": {"ωB97M-V": 7.03, "PBE0-D3(BJ)": 7.33, "r²SCAN-D4": 7.81, "B2GP-PLYP-D3(BJ)": 7.06, "CCSD(T)": 7.39}, "agreement": "They agree on its sign, and span 0.78 eV (11% of ωB97M-V's).", "of_which_eV": {"zero-point": -0.01, "spin–orbit": 0.0}}, "the_ion's_relaxation_from_the_neutral's_structure_in_ωB97M-V_eV": -0.42, "the_orbital_that_is_emptied_in_ωB97M-V": {"percent_on": {"Co 3d": 75, "N 2p": 12, "O 2p": 6, "Co 4s": 4}, "rms_radius_Å": 1.2, "note": "One of the two states is a broken-symmetry singlet, which can make this orbital too local.", "without_that_electron_it_is_a": "doublet"}}, "attachment": {"vertical_electron_affinity": {"eV": {"ωB97M-V": 0.84, "PBE0-D3(BJ)": 1.07, "r²SCAN-D4": 1.38, "B2GP-PLYP-D3(BJ)": 0.78, "CCSD(T)": 1.01}, "agreement": "They agree on its sign, and span 0.60 eV (71% of ωB97M-V's).", "of_which_eV": {"spin–orbit": 0.0}}, "adiabatic_electron_affinity": {"eV": {"ωB97M-V": 1.2, "PBE0-D3(BJ)": 1.5, "r²SCAN-D4": 1.88, "B2GP-PLYP-D3(BJ)": 0.57, "CCSD(T)": 1.51}, "agreement": "They agree on its sign, and span 1.31 eV (109% of ωB97M-V's).", "of_which_eV": {"zero-point": 0.01, "spin–orbit": 0.0}}, "anion's_vertical_detachment_energy": {"eV": {"ωB97M-V": 1.56, "PBE0-D3(BJ)": 1.78, "r²SCAN-D4": 1.96, "B2GP-PLYP-D3(BJ)": 0.76, "CCSD(T)": 1.65}, "agreement": "They agree on its sign, and span 1.20 eV (77% of ωB97M-V's).", "of_which_eV": {"spin–orbit": 0.0}}, "the_ion's_relaxation_from_the_neutral's_structure_in_ωB97M-V_eV": -0.35, "the_extra_electron's_orbital_in_the_relaxed_anion_in_ωB97M-V": {"percent_on": {"Co 3d": 38, "N 2p": 34, "C 2p": 14, "O 2p": 7, "beyond the free atoms' filled and partly filled shells": 7}, "rms_radius_Å": 1.9, "note": "One of the two states is a broken-symmetry singlet, which can make this orbital too local.", "without_that_electron_it_is_a": "singlet"}}, "breaking": {"a_threshold_is": "The least energy that an electron has to bring, for two parts at rest in their lowest forms. An ion can appear later than that, since no barrier or rate of breaking is calculated, and attachment happens only at the molecule's resonances, which aren't calculated either. A negative threshold means that the step gives out energy. To break a bond into neutrals or an ion pair, an electron usually has to excite the molecule first, which can take several eV more than the energy given. Only the breaks that are listed were calculated, and another, such as one within a ligand or the loss of H2 or HX, may need less.", "breaks": [{"parts": [{"species": "Co(NO)(N2)", "name": "(dinitrogen)(nitrosyl)cobalt", "spins": {"Co(NO)(N2)": "singlet", "Co(NO)(N2)⁺": "doublet", "Co(NO)(N2)⁻": "doublet"}, "in_ωB97M-V_eV": {"adiabatic ionisation energy": 6.88, "adiabatic electron affinity": 1.14}, "notes": ["Co(NO)(N2) has 1 further Co–N contact at a bonding distance (1.85 Å)."]}, {"species": "CO", "name": "carbon monoxide", "spins": {"CO": "singlet", "CO⁺": "doublet"}, "in_ωB97M-V_eV": {"adiabatic ionisation energy": 14.21}, "notes": ["No form of CO⁻ was found that holds its electron and lies less than 1 eV above CO, in ωB97X-D3(BJ) and without zero-point energy."]}], "thresholds": [{"bond dissociation energy at 0 K": "Co(CO)(NO)(N2) → Co(NO)(N2) + CO", "eV": {"ωB97M-V": 1.28, "PBE0-D3(BJ)": 1.5, "r²SCAN-D4": 1.91, "B2GP-PLYP-D3(BJ)": 1.49, "CCSD(T)": 1.68}, "agreement": "They agree on its sign, and span 0.63 eV (49% of ωB97M-V's).", "of_which_eV": {"zero-point": -0.09, "spin–orbit": 0.0}}, {"dissociative ionisation": "e⁻ + Co(CO)(NO)(N2) → Co(NO)(N2)⁺ + CO + 2 e⁻", "eV": {"ωB97M-V": 8.17, "PBE0-D3(BJ)": 8.63, "r²SCAN-D4": 9.34, "B2GP-PLYP-D3(BJ)": 8.36, "CCSD(T)": 8.68}, "agreement": "They agree on its sign, and span 1.17 eV (14% of ωB97M-V's).", "of_which_eV": {"zero-point": -0.09, "spin–orbit": -0.01}, "dissociation_energy_of_Co(CO)(NO)(N2)⁺_into_these_in_ωB97M-V_eV": 1.13}, {"dissociative ionisation": "e⁻ + Co(CO)(NO)(N2) → Co(NO)(N2) + CO⁺ + 2 e⁻", "eV": {"ωB97M-V": 15.5, "PBE0-D3(BJ)": 15.48, "r²SCAN-D4": 15.74, "B2GP-PLYP-D3(BJ)": 15.52, "CCSD(T)": 15.68}, "agreement": "They agree on its sign, and span 0.26 eV (2% of ωB97M-V's).", "of_which_eV": {"zero-point": -0.08, "spin–orbit": 0.0}, "dissociation_energy_of_Co(CO)(NO)(N2)⁺_into_these_in_ωB97M-V_eV": 8.46}, {"dissociative attachment": "e⁻ + Co(CO)(NO)(N2) → Co(NO)(N2)⁻ + CO", "eV": {"ωB97M-V": 0.15, "PBE0-D3(BJ)": 0.19, "r²SCAN-D4": 0.42, "B2GP-PLYP-D3(BJ)": 0.2, "CCSD(T)": 0.34}, "agreement": "They agree on its sign, and span 0.27 eV (180% of ωB97M-V's).", "of_which_eV": {"zero-point": -0.1, "spin–orbit": -0.01}, "dissociation_energy_of_Co(CO)(NO)(N2)⁻_into_these_in_ωB97M-V_eV": 1.35}, {"ion pair": "e⁻ + Co(CO)(NO)(N2) → Co(NO)(N2)⁻ + CO⁺ + e⁻", "eV": {"ωB97M-V": 14.36, "PBE0-D3(BJ)": 14.16, "r²SCAN-D4": 14.25, "B2GP-PLYP-D3(BJ)": 14.23, "CCSD(T)": 14.34}, "agreement": "They agree on its sign, and span 0.20 eV (1% of ωB97M-V's).", "of_which_eV": {"zero-point": -0.09, "spin–orbit": -0.01}}]}, {"parts": [{"species": "Co(CO)(N2)", "name": "carbonyl(dinitrogen)cobalt", "spins": {"Co(CO)(N2)": "doublet", "Co(CO)(N2)⁺": "triplet", "Co(CO)(N2)⁻": "singlet"}, "in_ωB97M-V_eV": {"adiabatic ionisation energy": 6.5, "adiabatic electron affinity": 0.47}}, {"species": "NO", "name": "nitric oxide", "spins": {"NO": "doublet", "NO⁺": "singlet", "NO⁻": "triplet"}, "in_ωB97M-V_eV": {"adiabatic ionisation energy": 9.35, "adiabatic electron affinity": 0.11}}], "thresholds": [{"bond dissociation energy at 0 K": "Co(CO)(NO)(N2) → Co(CO)(N2) + NO", "eV": {"ωB97M-V": 1.45, "PBE0-D3(BJ)": 1.69, "r²SCAN-D4": 2.21, "B2GP-PLYP-D3(BJ)": 0.61, "CCSD(T)": 1.6}, "agreement": "They agree on its sign, and span 1.60 eV (110% of ωB97M-V's).", "of_which_eV": {"zero-point": -0.06, "spin–orbit": -0.01}}, {"dissociative ionisation": "e⁻ + Co(CO)(NO)(N2) → Co(CO)(N2)⁺ + NO + 2 e⁻", "eV": {"ωB97M-V": 7.95, "PBE0-D3(BJ)": 8.41, "r²SCAN-D4": 9.48, "B2GP-PLYP-D3(BJ)": 8.02, "CCSD(T)": 8.61}, "agreement": "They agree on its sign, and span 1.53 eV (19% of ωB97M-V's).", "of_which_eV": {"zero-point": -0.06, "spin–orbit": -0.01}, "dissociation_energy_of_Co(CO)(NO)(N2)⁺_into_these_in_ωB97M-V_eV": 0.92}, {"dissociative ionisation": "e⁻ + Co(CO)(NO)(N2) → Co(CO)(N2) + NO⁺ + 2 e⁻", "eV": {"ωB97M-V": 10.8, "PBE0-D3(BJ)": 11.26, "r²SCAN-D4": 11.8, "B2GP-PLYP-D3(BJ)": 9.95, "CCSD(T)": 10.81}, "agreement": "They agree on its sign, and span 1.85 eV (17% of ωB97M-V's).", "of_which_eV": {"zero-point": -0.03, "spin–orbit": -0.01}, "dissociation_energy_of_Co(CO)(NO)(N2)⁺_into_these_in_ωB97M-V_eV": 3.77}, {"dissociative attachment": "e⁻ + Co(CO)(NO)(N2) → Co(CO)(N2)⁻ + NO", "eV": {"ωB97M-V": 0.98, "PBE0-D3(BJ)": 0.99, "r²SCAN-D4": 1.32, "B2GP-PLYP-D3(BJ)": 1.19, "CCSD(T)": 1.22}, "agreement": "They agree on its sign, and span 0.34 eV (35% of ωB97M-V's).", "of_which_eV": {"zero-point": -0.08, "spin–orbit": -0.01}, "dissociation_energy_of_Co(CO)(NO)(N2)⁻_into_these_in_ωB97M-V_eV": 2.18}, {"dissociative attachment": "e⁻ + Co(CO)(NO)(N2) → Co(CO)(N2) + NO⁻", "eV": {"ωB97M-V": 1.34, "PBE0-D3(BJ)": 1.49, "r²SCAN-D4": 1.91, "B2GP-PLYP-D3(BJ)": 0.55, "CCSD(T)": 1.59}, "agreement": "They agree on its sign, and span 1.36 eV (101% of ωB97M-V's).", "of_which_eV": {"zero-point": -0.1, "spin–orbit": -0.01}, "dissociation_energy_of_Co(CO)(NO)(N2)⁻_into_these_in_ωB97M-V_eV": 2.55}, {"ion pair": "e⁻ + Co(CO)(NO)(N2) → Co(CO)(N2)⁺ + NO⁻ + e⁻", "eV": {"ωB97M-V": 7.84, "PBE0-D3(BJ)": 8.22, "r²SCAN-D4": 9.18, "B2GP-PLYP-D3(BJ)": 7.96, "CCSD(T)": 8.6}, "agreement": "They agree on its sign, and span 1.34 eV (17% of ωB97M-V's).", "of_which_eV": {"zero-point": -0.1, "spin–orbit": -0.01}}]}, {"parts": [{"species": "Co(CO)(NO)", "name": "carbonyl(nitrosyl)cobalt", "spins": {"Co(CO)(NO)": "singlet", "Co(CO)(NO)⁺": "doublet", "Co(CO)(NO)⁻": "doublet"}, "in_ωB97M-V_eV": {"adiabatic ionisation energy": 7.19, "adiabatic electron affinity": 1.51}}, {"species": "N2", "name": "nitrogen", "spins": {"N2": "singlet", "N2⁺": "doublet"}, "in_ωB97M-V_eV": {"adiabatic ionisation energy": 15.95}, "notes": ["No form of N2⁻ was found that holds its electron and lies less than 1 eV above N2, in ωB97X-D3(BJ) and without zero-point energy."]}], "thresholds": [{"bond dissociation energy at 0 K": "Co(CO)(NO)(N2) → Co(CO)(NO) + N2", "eV": {"ωB97M-V": 0.51, "PBE0-D3(BJ)": 0.65, "r²SCAN-D4": 0.97, "B2GP-PLYP-D3(BJ)": 0.64, "CCSD(T)": 0.82}, "agreement": "They agree on its sign, and span 0.46 eV (90% of ωB97M-V's).", "of_which_eV": {"zero-point": -0.07, "spin–orbit": 0.0}}, {"dissociative ionisation": "e⁻ + Co(CO)(NO)(N2) → Co(CO)(NO)⁺ + N2 + 2 e⁻", "eV": {"ωB97M-V": 7.7, "PBE0-D3(BJ)": 8.09, "r²SCAN-D4": 8.78, "B2GP-PLYP-D3(BJ)": 7.83, "CCSD(T)": 8.28}, "agreement": "They agree on its sign, and span 1.08 eV (14% of ωB97M-V's).", "of_which_eV": {"zero-point": -0.08, "spin–orbit": -0.01}, "dissociation_energy_of_Co(CO)(NO)(N2)⁺_into_these_in_ωB97M-V_eV": 0.67}, {"dissociative ionisation": "e⁻ + Co(CO)(NO)(N2) → Co(CO)(NO) + N2⁺ + 2 e⁻", "eV": {"ωB97M-V": 16.46, "PBE0-D3(BJ)": 16.38, "r²SCAN-D4": 16.53, "B2GP-PLYP-D3(BJ)": 16.21, "CCSD(T)": 16.36}, "agreement": "They agree on its sign, and span 0.32 eV (2% of ωB97M-V's).", "of_which_eV": {"zero-point": -0.07, "spin–orbit": 0.0}, "dissociation_energy_of_Co(CO)(NO)(N2)⁺_into_these_in_ωB97M-V_eV": 9.43}, {"dissociative attachment": "e⁻ + Co(CO)(NO)(N2) → Co(CO)(NO)⁻ + N2", "eV": {"ωB97M-V": -1.0, "PBE0-D3(BJ)": -0.88, "r²SCAN-D4": -0.57, "B2GP-PLYP-D3(BJ)": -0.69, "CCSD(T)": -0.71}, "agreement": "They agree on its sign, and span 0.43 eV (43% of ωB97M-V's).", "of_which_eV": {"zero-point": -0.08, "spin–orbit": -0.01}, "dissociation_energy_of_Co(CO)(NO)(N2)⁻_into_these_in_ωB97M-V_eV": 0.2}, {"ion pair": "e⁻ + Co(CO)(NO)(N2) → Co(CO)(NO)⁻ + N2⁺ + e⁻", "eV": {"ωB97M-V": 14.95, "PBE0-D3(BJ)": 14.85, "r²SCAN-D4": 14.99, "B2GP-PLYP-D3(BJ)": 14.88, "CCSD(T)": 14.83}, "agreement": "They agree on its sign, and span 0.16 eV (1% of ωB97M-V's).", "of_which_eV": {"zero-point": -0.09, "spin–orbit": -0.01}}]}], "notes": ["In ωB97M-V the lowest dissociative ionisation here is e⁻ + Co(CO)(NO)(N2) → Co(CO)(NO)⁺ + N2 + 2 e⁻, at 7.70 eV. It's the lowest in the other methods too.", "In ωB97M-V the lowest dissociative attachment here is e⁻ + Co(CO)(NO)(N2) → Co(CO)(NO)⁻ + N2, at -1.00 eV. It's the lowest in the other methods too."]}, "structures": [{"species": "Co(CO)(NO)(N2)", "spin": "singlet", "⟨S²⟩_in_ωB97M-V": 1.26, "in_ωB97X-D3(BJ)": {"parts": [{"part": "Co", "count": 1, "Hirshfeld_charge_e": 0.12, "Hirshfeld_spin": -1.35}, {"part": "CO", "count": 1, "distances_Å": {"Co–C": 1.822}, "Hirshfeld_charge_e": -0.01, "Hirshfeld_spin": 0.08}, {"part": "NO", "count": 1, "distances_Å": {"Co–N": 1.709}, "Hirshfeld_charge_e": -0.2, "Hirshfeld_spin": 1.27}, {"part": "N2", "count": 1, "distances_Å": {"Co–N": 1.954}, "Hirshfeld_charge_e": 0.1, "Hirshfeld_spin": 0.01}], "angles_degrees": {"C–Co–N": [109, 122], "N–Co–N": [123]}, "zero_point_energy_eV": 0.616, "harmonic_wavenumbers_cm⁻¹": "58 65 69 223 269 276 280 384 402 427 509 520 1859 2153 2439", "atoms_Å": "Co 0.000 0.000 0.000; C 1.016 -1.152 -0.980; O 1.729 -1.769 -1.614; N 0.260 1.689 -0.030; O 0.532 2.831 -0.085; N -0.672 -0.935 1.578; N -1.039 -1.400 2.498"}}, {"species": "Co(CO)(NO)(N2)⁺", "spin": "doublet", "⟨S²⟩_in_ωB97M-V": 1.49, "starts_relaxed": {"by the learned potential": 20, "by DFT": 8}, "in_ωB97X-D3(BJ)": {"parts": [{"part": "Co", "count": 1, "Hirshfeld_charge_e": 0.38, "Hirshfeld_spin": 1.81}, {"part": "CO", "count": 1, "distances_Å": {"Co–C": 1.958}, "Hirshfeld_charge_e": 0.21, "Hirshfeld_spin": 0.0}, {"part": "NO", "count": 1, "distances_Å": {"Co–N": 1.787}, "Hirshfeld_charge_e": 0.21, "Hirshfeld_spin": -0.82}, {"part": "N2", "count": 1, "distances_Å": {"Co–N": 2.045}, "Hirshfeld_charge_e": 0.21, "Hirshfeld_spin": 0.02}], "angles_degrees": {"C–Co–N": [101, 127], "N–Co–N": [132]}, "zero_point_energy_eV": 0.608, "harmonic_wavenumbers_cm⁻¹": "35 68 75 217 234 248 255 320 334 365 376 422 2065 2301 2498", "atoms_Å": "Co 0.000 0.000 0.000; C 0.991 -1.358 -1.004; O 1.579 -2.099 -1.601; N 0.155 1.772 -0.169; O 0.363 2.860 -0.389; N -1.169 -1.170 1.204; N -1.804 -1.767 1.858"}}, {"species": "Co(CO)(NO)(N2)⁻", "spin": "doublet", "⟨S²⟩_in_ωB97M-V": 1.56, "starts_relaxed": {"by the learned potential": 20, "by DFT": 8}, "in_ωB97X-D3(BJ)": {"parts": [{"part": "Co", "count": 1, "Hirshfeld_charge_e": -0.12, "Hirshfeld_spin": -0.9}, {"part": "CO", "count": 1, "distances_Å": {"Co–C": 1.759}, "Hirshfeld_charge_e": -0.29, "Hirshfeld_spin": 0.3}, {"part": "NO", "count": 1, "distances_Å": {"Co–N": 1.717}, "Hirshfeld_charge_e": -0.4, "Hirshfeld_spin": 1.35}, {"part": "N2", "count": 1, "distances_Å": {"Co–N": 1.815}, "Hirshfeld_charge_e": -0.19, "Hirshfeld_spin": 0.25}], "angles_degrees": {"C–Co–N": [103, 130], "N–Co–N": [127]}, "zero_point_energy_eV": 0.606, "harmonic_wavenumbers_cm⁻¹": "56 72 82 274 299 312 369 460 478 478 528 545 1720 1935 2161", "atoms_Å": "Co 0.000 0.000 0.000; C 0.503 -1.189 -1.194; O 0.849 -1.953 -2.003; N 0.132 1.712 -0.011; O 0.248 2.908 -0.068; N -0.722 -1.030 1.309; N -1.172 -1.633 2.131"}}], "notes_on_the_results": {"doubts": ["ωB97M-V is 0.76 eV from CCSD(T) for e⁻ + Co(CO)(NO)(N2) → Co(CO)(N2)⁺ + NO⁻ + e⁻ (and over 0.35 eV for the adiabatic ionisation energy and 4 more thresholds), so the main value is unsure.", "CCSD(T) is unsure, since its triples move it by 0.94 eV for e⁻ + Co(CO)(NO)(N2) → Co(CO)(N2)⁺ + NO + 2 e⁻ (and over 0.6 eV for 3 more thresholds).", "The double hybrid lies 0.85 eV outside the other functionals' range for e⁻ + Co(CO)(NO)(N2) → Co(CO)(N2) + NO⁺ + 2 e⁻ (and over 0.6 eV for the adiabatic electron affinity, the anion's vertical detachment energy and 2 more thresholds). Either side may be wrong, as where one determinant describes a species badly.", "In ωB97M-V, Co(CO)(NO)(N2) is a mixture of spins (⟨S²⟩ is 1.26, against 0.00 for a pure singlet), and no energy is corrected for that.", "In ωB97M-V, Co(CO)(NO)(N2)⁺ is a mixture of spins (⟨S²⟩ is 1.49, against 0.75 for a pure doublet), and no energy is corrected for that.", "In ωB97M-V, Co(CO)(NO)(N2)⁻ is a mixture of spins (⟨S²⟩ is 1.56, against 0.75 for a pure doublet), and no energy is corrected for that.", "In ωB97M-V, Co(NO)(N2) is a mixture of spins (⟨S²⟩ is 1.53, against 0.00 for a pure singlet), and no energy is corrected for that.", "In ωB97M-V, Co(NO)(N2)⁺ is a mixture of spins (⟨S²⟩ is 1.57, against 0.75 for a pure doublet), and no energy is corrected for that.", "In ωB97M-V, Co(NO)(N2)⁻ is a mixture of spins (⟨S²⟩ is 2.11, against 0.75 for a pure doublet), and no energy is corrected for that.", "In the reference determinant of B2GP-PLYP-D3(BJ), Co(CO)(N2) is a mixture of spins (⟨S²⟩ is 1.01, against 0.75 for a pure doublet), which makes B2GP-PLYP-D3(BJ) less sure.", "In ωB97M-V, Co(CO)(N2)⁻ is a mixture of spins (⟨S²⟩ is 1.24, against 0.00 for a pure singlet), and no energy is corrected for that.", "In ωB97M-V, Co(CO)(NO) is a mixture of spins (⟨S²⟩ is 1.46, against 0.00 for a pure singlet), and no energy is corrected for that.", "In ωB97M-V, Co(CO)(NO)⁺ is a mixture of spins (⟨S²⟩ is 1.59, against 0.75 for a pure doublet), and no energy is corrected for that.", "In ωB97M-V, Co(CO)(NO)⁻ is a mixture of spins (⟨S²⟩ is 2.07, against 0.75 for a pure doublet), and no energy is corrected for that.", "In ωB97M-V, Co(CO)(NO)(N2)⁺ at the neutral's structure is a mixture of spins (⟨S²⟩ is 1.42, against 0.75 for a pure doublet), and no energy is corrected for that.", "In B2GP-PLYP-D3(BJ), Co(CO)(NO)(N2)⁺ at the neutral's structure slid away from the electronic state that it started in.", "In ωB97M-V, Co(CO)(NO)(N2)⁻ at the neutral's structure is a mixture of spins (⟨S²⟩ is 1.64, against 0.75 for a pure doublet), and no energy is corrected for that.", "In ωB97M-V, Co(CO)(NO)(N2) at the anion's structure is a mixture of spins (⟨S²⟩ is 1.20, against 0.00 for a pure singlet), and no energy is corrected for that.", "In B2GP-PLYP-D3(BJ), Co(CO)(NO)(N2) at the anion's structure slid away from the electronic state that it started in.", "In B2GP-PLYP-D3(BJ) the vertical affinity is above the adiabatic one, by up to 0.22 eV in electronic energy, which a method's own lowest structures and states couldn't give. These are single points on ωB97X-D3(BJ)'s, so at least one of the two values is poor there."]}, "run_times": ["ωB97X-D3(BJ) relaxations of a neutral species, with its vibrations, and its single points in four functionals and with spin–orbit coupling, and its ions at that structure, its Hartree–Fock orbitals and its dipole in small fields, in PySCF (7 atoms): 1,135 s on 8 vCPUs (AMD EPYC).", "CCSD(T) in a quadruple-zeta basis, in PySCF, 6 runs (7 atoms): 1,660 to 3,097 s each on 32 vCPUs (AMD EPYC, Intel Xeon).", "search over the ions' shapes, conformers and spins, with the learned potential OrbMol-v2, 4 runs (5 to 7 atoms): 21 to 32 s each on 4 vCPUs (AMD EPYC).", "ωB97X-D3(BJ) relaxations of a cation, with its vibrations, and its single points in four functionals and with spin–orbit coupling, in PySCF (7 atoms): 1,076 s on 8 vCPUs (AMD EPYC).", "ωB97X-D3(BJ) relaxations of an anion, with its vibrations, and its single points in four functionals and with spin–orbit coupling, in PySCF (7 atoms): 2,023 s on 8 vCPUs (AMD EPYC).", "search over shapes, conformers and spins, with the learned potential OrbMol-v2, 3 runs (5 atoms): 16 to 22 s each on 4 vCPUs (AMD EPYC, Intel Xeon).", "ωB97X-D3(BJ) relaxations of a neutral species, with its vibrations, and its single points in four functionals and with spin–orbit coupling, and its ions at that structure, its Hartree–Fock orbitals and its dipole in small fields, in PySCF, 6 runs (2 to 5 atoms): 21 to 1,370 s each on 4 vCPUs (AMD EPYC, Intel Xeon).", "CCSD(T) in a quadruple-zeta basis, in PySCF, 18 runs (5 atoms): 383 to 1,092 s each on 16 vCPUs (AMD EPYC, Intel Xeon).", "ωB97X-D3(BJ) relaxations of a cation, with its vibrations, and its single points in four functionals and with spin–orbit coupling, in PySCF, 6 runs (2 to 5 atoms): 20 to 1,340 s each on 4 vCPUs (AMD EPYC).", "ωB97X-D3(BJ) relaxations of an anion, with its vibrations, and its single points in four functionals and with spin–orbit coupling, in PySCF, 4 runs (2 to 5 atoms): 55 to 1,363 s each on 4 vCPUs (AMD EPYC).", "CCSD(T) in a quadruple-zeta basis, in PySCF, 7 runs (2 atoms): 7 to 22 s each on 4 vCPUs (AMD EPYC).", "ωB97X-D3(BJ) relaxations of an anion, in PySCF, 2 runs (2 atoms): 14 s each on 4 vCPUs (AMD EPYC).", "a repeat of two charges' ωB97M-V single points, for the orbital between them, in PySCF, 3 runs (7 atoms): 146 to 266 s each on 8 vCPUs (AMD EPYC)."]}